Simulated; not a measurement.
{"formula": "Ti2WAl", "space_group": "P4/mmm", "property": "optical response and colour of a metal", "method": {"name": "r²SCAN", "program": "dft", "known_error": "In our tests on 21 metals, its reflectance near 633 nm missed the measured one by 4 percentage points in the median, but by 19 to 28 in copper, TiN and AuAl₂, and in an earlier test by 38 in VN."}, "notes": ["The spectrum is that of independent particles, without local fields or spin–orbit coupling. The free electrons' damping isn't calculated, but taken as 0.1 eV. The transitions between bands are smeared by 0.1 eV, and their lifetimes, which would smooth peaks and dips, are left out.", "A reflectance is a flat surface's at normal incidence, and the colour is that of its mirror reflection in daylight. They and ε are means over polarisations. The film is free-standing and has that mean ε, and the sunlight is AM1.5G. The sphere is far smaller than the wavelength, and a value for a range is a mean over photon energy.", "The lowest plasmon is taken as the first energy at which ε₁ rises through zero with an ε₂ under 2, or under 5 if that zero is sharp. The strongest peak of energy loss can lie far higher. Over 8 eV ε₁ often grazes zero, so the plasmon can be many eV wide, and another zero could have counted. Its energy hasn't been tested against measurement."], "structure": {"cell": {"a": 3.25, "c": 6.099}, "sites": [["Ti", "2g", 0, 0, 0.2369], ["W", "1c", 0.5, 0.5, 0], ["Al", "1d", 0.5, 0.5, 0.5]], "relaxed_in": "r²SCAN", "starting_structure": "a calculated one from the Open Quantum Materials Database"}, "values": {"unscreened_plasma_energy_of_free_electrons_eV": 4.12, "least_unscreened_plasma_energy_over_polarisations_eV": 3.41, "polarisation_of_plasmon_and_onset": "across c", "lowest_plasmon_eV": 19.28, "interband_onset_eV": null, "reflectance_percent": {"450 nm": 53, "550 nm": 56, "633 nm": 53, "650 nm": 53}, "permittivity_at_633_nm": {"ε1": 8.2, "ε2": 25}, "interband_ε2": {"0.5 eV": 28, "0.75 eV": 26, "1 eV": 21, "1.25 eV": 25, "1.5 eV": 27, "2 eV": 25, "3 eV": 18, "5 eV": 12}, "colour_CIELAB": {"L*": 79, "a*": -3, "b*": 1, "C*": 3}, "sunlight_absorbed_by_an_opaque_piece_percent": 45, "daylight_through_a_10_nm_film_percent": 16, "width_of_hyperbolic_range_eV": 0.0, "absorption_of_a_small_sphere_in_water_um2_per_um3": {"400 to 700 nm": 11, "700 to 1350 nm": 4.1}, "mean_interband_ε2_from_800_to_2500_nm": 25}, "ground_state": {"method": "r²SCAN", "program": "dft", "energy_above_hull_meV_per_atom": 0, "magnetic_order": "none"}, "notes_on_the_results": {"notes": ["The free electrons' plasma energy is 4.12 eV (4.4 across c and 3.4 along c). The plasmon is given for light polarised across c, where the crystal conducts best. That polarisation's ε₁ first rises through zero at 0.94 eV, but with an ε₂ of 29 that is too damped to count as a plasmon. The lowest zero that is sharp, or has little loss, is the plasmon at 19.28 eV.", "Up to 8 eV, the mean ε₂ of the transitions between bands has a local peak of 28 at 1.4 eV. For light polarised across c, the ε₂ of the transitions between bands is already over 1 at 0.3 eV, the lowest energy that is looked at, so no onset is given. A clear window, in which it stays under 1 just above the plasmon, is looked for only where the plasmon lies under 5 eV.", "At 633 nm, depending on the polarisation, it reflects 50% across c and 59% along c, a contrast of 10 points by the unrounded values.", "The absorption of a small sphere of it in water has no strong, clear peak between 0.5 and 5 eV, but rises to 43 μm² per μm³ by 5 eV. The sphere's plasmon needs ε₁ near −3.5 and a small ε₂.", "From 2.75 eV to 3.32 eV, ε₁ is negative for one polarisation and positive for another, and that is the widest of several such stretches. But to count as hyperbolic it has to be larger in size than ε₂ in both, and no such range is 0.05 eV wide. Within that stretch it comes nearest at 3.26 eV, where ε is −1.1 + 17i across c and 1.4 + 21i along c."]}, "run_times": {"this_property": ["r²SCAN single point with independent-particle optics (4 atoms, 968 k-points, 36 empty bands, k·p interpolation between the k-points): 1.7 min on 4 vCPUs (AMD EPYC)."]}}